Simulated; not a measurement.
{"formula": "HgBeS2", "space_group": "I-42d", "property": "electric field gradients and quadrupole couplings", "method": {"name": "r²SCAN", "program": "dft", "known_error": "These runs use's own PAW data, which differ from the ground state's."}, "notes": ["The gradients are for atoms at rest. Vzz is the tensor's principal value of largest size. A coupling is the size of eQVzz/h, for the isotope's tabulated quadrupole moment Q (Stone, IAEA, INDC(NDS)-0833, 2021).", "Spin–orbit coupling is left out, which can move the gradients at and beside Hg. In our tests it moved some heavy elements' by next to nothing, and Bi's in Bi₂Se₃ by over half.", "We haven't compared a gradient at Hg with measurement, so the known error doesn't cover it.", "The remaining notes are on the crystal's structure and ground state.", "The gap in r²SCAN is typically 20 to 30% too narrow, by our tests."], "structure": {"cell": {"a": 5.481, "c": 10.228}, "sites": [["Hg", "4a", 0, 0, 0], ["Be", "4b", 0, 0, 0.5], ["S", "8d", 0.3182, 0.25, 0.125]], "relaxed_in": "r²SCAN", "starting_structure": "a calculated one from the Alexandria database"}, "values": {"sites": {"Hg": {"Vzz_1e21_V_per_m2": 13.7, "asymmetry": 0.0, "Vzz_axis": "along c", "isotope": "201Hg", "quadrupole_coupling_size_MHz": 129, "highest_NQR_line_MHz": 64.3}, "Be": {"Vzz_1e21_V_per_m2": -0.056, "asymmetry": 0.0, "isotope": "9Be", "quadrupole_coupling_size_MHz": 0.071, "highest_NQR_line_MHz": 0.036}, "S": {"Vzz_1e21_V_per_m2": -3.05, "asymmetry": 0.21, "isotope": "33S", "quadrupole_coupling_size_MHz": 5.12, "highest_NQR_line_MHz": 2.58}}}, "ground_state": {"method": "r²SCAN", "program": "dft", "energy_above_hull_meV_per_atom": 45, "magnetic_order": "none"}, "run_times": {"this_property": ["r²SCAN single point with electric field gradients (8 atoms, 245 k-points): 15 s on 4 vCPUs (Intel Xeon)."]}}